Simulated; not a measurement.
{"formula": "HfZr2Bi3", "space_group": "Cmcm", "property": "optical response and colour of a metal", "method": {"name": "r²SCAN+rVV10", "program": "dft", "known_error": "In our tests on 21 metals, its reflectance near 633 nm missed the measured one by 4 percentage points in the median, but by 19 to 28 in copper, TiN and AuAl₂, and in an earlier test by 38 in VN."}, "notes": ["The spectrum is that of independent particles, without local fields or spin–orbit coupling. The free electrons' damping isn't calculated, but taken as 0.1 eV. The transitions between bands are smeared by 0.1 eV, and their lifetimes, which would smooth peaks and dips, are left out.", "A reflectance is a flat surface's at normal incidence, and the colour is that of its mirror reflection in daylight. They and ε are means over polarisations. The film is free-standing and has that mean ε, and the sunlight is AM1.5G. The sphere is far smaller than the wavelength, and a value for a range is a mean over photon energy.", "The lowest plasmon is taken as the first energy at which ε₁ rises through zero with an ε₂ under 2, or under 5 if that zero is sharp. The strongest peak of energy loss can lie far higher. Over 8 eV ε₁ often grazes zero, so the plasmon can be many eV wide, and another zero could have counted. Its energy hasn't been tested against measurement."], "values": {"unscreened_plasma_energy_of_free_electrons_eV": 2.29, "least_unscreened_plasma_energy_over_polarisations_eV": 1.97, "polarisation_of_plasmon_and_onset": "along c", "lowest_plasmon_eV": 16.93, "interband_onset_eV": null, "reflectance_percent": {"450 nm": 46, "550 nm": 50, "633 nm": 51, "650 nm": 51}, "permittivity_at_633_nm": {"ε1": 7.5, "ε2": 22}, "interband_ε2": {"0.5 eV": 30, "0.75 eV": 29, "1 eV": 26, "1.25 eV": 23, "1.5 eV": 26, "2 eV": 21, "3 eV": 18, "5 eV": 12}, "colour_CIELAB": {"L*": 76, "a*": -1, "b*": 4, "C*": 4}, "sunlight_absorbed_by_an_opaque_piece_percent": 48, "daylight_through_a_10_nm_film_percent": 22, "width_of_hyperbolic_range_eV": 0.0, "absorption_of_a_small_sphere_in_water_um2_per_um3": {"400 to 700 nm": 11, "700 to 1350 nm": 4.0}, "mean_interband_ε2_from_800_to_2500_nm": 27}, "structure": {"cell": {"a": 3.835, "b": 10.784, "c": 14.367}, "sites": [["Hf", "4c", 0, 0.1067, 0.25], ["Zr", "8f", 0, 0.4282, 0.1095], ["Bi", "4c", 0, 0.8209, 0.25], ["Bi", "8f", 0, 0.1416, 0.0507]], "relaxed_in": "r²SCAN+rVV10", "starting_structure": "a calculated one, made by putting other elements into a structure from the Materials Project or the Crystallography Open Database and relaxing it with the learned potential PET-OMat"}, "ground_state": {"method": "r²SCAN+rVV10", "program": "dft", "energy_above_hull_meV_per_atom": 0, "magnetic_order": "none"}, "notes_on_the_results": {"notes": ["The free electrons' plasma energy is 2.29 eV (2.2 along a, 2.0 along b and 2.6 along c). The plasmon is given for light polarised along c, where the crystal conducts best. That polarisation's ε₁ first rises through zero at 0.35 eV, but with an ε₂ of 49 that is too damped to count as a plasmon. The lowest zero that is sharp, or has little loss, is the plasmon at 16.93 eV.", "Up to 8 eV, the mean ε₂ of the transitions between bands has a local peak of 31 at 0.6 eV. For light polarised along c, the ε₂ of the transitions between bands is already over 1 at 0.3 eV, the lowest energy that is looked at, so no onset is given. A clear window, in which it stays under 1 just above the plasmon, is looked for only where the plasmon lies under 5 eV.", "At 633 nm, depending on the polarisation, it reflects 48% along a, 55% along b and 49% along c, a contrast of 7 points.", "The absorption of a small sphere of it in water has no strong, clear peak between 0.5 and 5 eV, but rises to 43 μm² per μm³ by 5 eV. The sphere's plasmon needs ε₁ near −3.5 and a small ε₂.", "From 3.51 eV to 4.75 eV, ε₁ is negative for one polarisation and positive for another, and that is the widest of several such stretches. But to count as hyperbolic it has to be larger in size than ε₂ in both, and no such range is 0.05 eV wide. Within that stretch it comes nearest at 3.80 eV, where ε is −1.4 + 14i along a, 1.2 + 17i along b and 3.0 + 17i along c."]}, "run_times": {"this_property": ["r²SCAN+rVV10 single point with independent-particle optics (12 atoms, 192 k-points, 209 bands, k·p interpolation between the k-points): 61 s on 16 vCPUs (AMD EPYC)."]}}